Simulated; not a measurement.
{"formula": "TaNi9In2", "space_group": "P4/mmm", "property": "plasma frequency and Fermi velocity", "method": {"name": "r²SCAN", "program": "The DFT code and BoltzTraP2 26.3.1", "known_error": "In our tests on 28 metals, its plasma frequencies missed the measured ones by 13% in the median and were mostly too high, most of all in the magnets Fe and FeSn, at 1.7 and 2.6 times the measured."}, "notes": ["BoltzTraP2 interpolated the bands from 355 irreducible k-points. The sums over the Fermi surface are at 300 K, without spin–orbit coupling. The plasma frequency is Drude's, unscreened. All electrons are taken to have one mean free path λ, which isn't calculated. Correlations that make electrons heavier are left out.", "These are the figures of the magnetic order that is given, and can change much with that order."], "caution": "The crystal's structure or ground state is in some doubt; see the notes after the results.", "structure": {"cell": {"a": 3.673, "c": 11.005}, "sites": [["Ta", "1a", 0, 0, 0], ["Ni", "1c", 0.5, 0.5, 0], ["Ni", "2e", 0, 0.5, 0.5], ["Ni", "2h", 0.5, 0.5, 0.3316], ["Ni", "4i", 0, 0.5, 0.1592], ["In", "2g", 0, 0, 0.3321]], "relaxed_in": "r²SCAN", "starting_structure": "a calculated one, made by putting other elements into a structure from the Materials Project or the Crystallography Open Database and relaxing it with the learned potential PET-OMat"}, "values": {"plasma_frequency_eV": 2.48, "rms_fermi_velocity_1e5_m_per_s": 2.24, "resistivity_times_mean_free_path_1e-16_ohm_m2": 23.3, "lowest_plasma_frequency_eV": 2.06, "highest_plasma_frequency_eV": 2.67, "resistivity_times_mean_free_path_along_best_axis_1e-16_ohm_m2": 20.9, "resistivity_times_mean_free_path_along_worst_axis_1e-16_ohm_m2": 29.8, "spin_polarisation_of_current_percent": 13}, "ground_state": {"method": "r²SCAN", "program": "dft", "energy_above_hull_meV_per_atom": 23, "magnetic_order": "ferromagnetic", "kind_of_order_is_decided_in_this_method": false}, "notes_on_the_results": {"notes": ["The plasma frequency is 2.67 eV in the ab plane and 2.06 along c, with a root mean square of 2.48.", "The resistivity times λ is 20.9 × 10⁻¹⁶ Ω m² in the ab plane and 29.8 along c, with a harmonic mean of 23.3.", "The mean plasma frequency is 1.86 eV for the majority spin and 1.64 eV for the minority spin, which add in squares. In these sums the two spins have 0.07 and 0.52 states per eV and atom, with root-mean-square velocities of 4.87 and 1.57 × 10⁵ m/s. With one relaxation time, the current's spin polarisation is 13%, in favour of the majority spin.", "The remaining notes are on the crystal's structure and ground state.", "The magnetic order is undecided, since the lowest states are too close to rank with confidence. DFT often gives a metal weak moments that the real one lacks, so this one's may not be real."]}, "run_times": {"this_property": ["r²SCAN single point with band energies, 5 runs (12 atoms, 784 k-points, spin-polarised): from 23 s (bands at 60 k-points) to 47 s (bands at 320 k-points) on 16 vCPUs (AMD EPYC), summing to 2.9 min.", "BoltzTraP2, band interpolation and Boltzmann transport, 3 runs (12 atoms, 21 bands): from 5 s (60 irreducible k-points) to 7 s (355 irreducible k-points) on 4 vCPUs (AMD EPYC), summing to 17 s.", "Together these used 48 vCPU-minutes."]}}